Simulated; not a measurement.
{"title": "On bare β-Ga₂O₃(010), one Ga atom takes 3 HCOO", "sort": "removal by an acid", "process": "A model of a step in thermal atomic layer etching. Materials and reagents are varied systematically, so this pair needn't be a known or workable etch.", "surface": "bare β-Ga₂O₃(010). The reacting atom is one of the top Ga atoms, chosen for its low coordination. It starts with 3 O as neighbours.", "notation": "Each energy is that of its equation's right side less the left, so it's negative where energy is released. What isn't in square brackets is a gas.", "series": [{"series": "On oxides, a metal atom takes 3 HCOO", "what_changes": "the surface", "here": "bare β-Ga₂O₃(010)"}, {"series": "On bare β-Ga₂O₃(010), one Ga atom takes 3 of an anionic ligand", "what_changes": "the ligand", "here": "HCOO"}, {"series": "On bare β-Ga₂O₃(010), one Ga atom takes one HCOO after another", "what_changes": "their number", "here": 3}, {"series": "On oxides, a metal atom takes as many HCOO as its valence", "what_changes": "the surface", "here": "bare β-Ga₂O₃(010)"}], "method": {"slab": "The slab was cut from the bulk crystal, with 6 planes, of which the lowest 2 are held. Its back is bare and relaxed. For this record DFT relaxed all but the 40 held atoms of the slab's 120 (Ga₄₈O₇₂), in a periodic cell of 11.59 by 12.21 Å at 104° (1.37 nm²) that is 27.5 Å high.", "dft": "Plane-wave PAW DFT in our DFT code, with a cutoff of 570 eV (around which the plane waves fade out), the Γ point alone, Gaussian smearing of 0.02 eV and a dipole correction. Each gas is one molecule in a box, at the same cutoff. Structures were converged on r²SCAN+rVV10's own forces, to 0.03 eV/Å unless a doubt says otherwise, by our optimiser, in which a learned potential only chooses the next point. Each energy is then a single point with a search for lower electronic states, magnetic ones included. The values in HSE06-D3(BJ), rev-vdW-DF2, RPBE and ωB97M-V are such single points on r²SCAN+rVV10's structures, and not those methods' own minima or saddles. RPBE has no dispersion term, so can put a state that dispersion binds, as it does a large adsorbed molecule, far too high.", "search": "Each changed surface was searched with the potential PET-MAD-S 1.6, learned from r²SCAN without spin, with D3(BJ) added, in 528 to 768 relaxations from random starts, short hot dynamics, ligands placed anew, hops of anions and hops of protons. Only forms in which every ligand is whole and bonded to the reacting atom, and no other metal atom has moved by over 1.6 Å, were counted. Those counts include a deeper search, from new starts and with more moves of anions, for the surface with 2 HCOO on its Ga atom and 2 H on its O atoms, the surface with 3 HCOO on its Ga atom and 3 H on its O atoms and the surface without its Ga atom and with 3 H in its place. For the surface with 2 HCOO on its Ga atom and 2 H on its O atoms, DFT also relaxed a form that was found from another start. The vacancy was also searched without the limit on moves, which gained 0.1 eV at most. Molecules' shapes and spins were searched with the learned potential OrbMol-v2. DFT relaxed the lowest one or few of each, and its own lowest is given. A lower form may exist.", "crystal": "The bulk crystal is Ga₂O₃ in the space group C2/m, relaxed in r²SCAN+rVV10, with a 7×7×4 mesh of k-points."}, "known_errors": ["This sort missed our check against whether acetylacetone etches oxide powders continuously, a little or not at all, which tests only an order. Over 9 cases, the energy of an atom's whole removal from one flat face in r²SCAN+rVV10 put 7 of 20 like pairs (35%) in the measured order, where the mark was 75% and chance gives 50%. So these energies alone don't tell which oxides an acid etches. No other acid was tested. Split afterwards, 4 of 6 pairs of one valence were right, but only 3 of the other 14. The likely reason is that these energies lack the entropy of the gas that is used up, and so favour a metal that takes more ligands.", "A search with twice the effort and another seed led DFT to a form of one of the changed surfaces over 0.1 eV lower in 11 of 46 repeated cases (by up to 1.33 eV). Those repeats were made without any deeper search. On halides, slabs with 1.5 to 2.1 times the atoms changed 12 cases' energies by 0.076 eV on average (2.1% of their mean size), and by at most 0.22. VASP, on the same structures and where it found the same total moments, changed 26 cases' energies by 0.035 eV on average (1.3% of their mean size), and by at most 0.18. A finer k-mesh changed 24 cases' energies by 0.007 eV on average (0.2% of their mean size), and by at most 0.08.", "With two or more ligands on the atom, one search alone can miss a far lower form. ", "Molecules and crystals passed our check of the changes between like cases, against measured or tabulated enthalpies, which include the vibrations that these energies lack. r²SCAN+rVV10's mean errors, with their shares of the enthalpies' mean size, were 0.17 eV (5%) for 19 sublimations of halides, 0.10 eV (9%) for 13 gaseous dimers and adducts, 0.31 eV (33%) for 9 gas reactions that each exchange two to four F for Cl (half of it from InF₃ alone) and 0.33 eV (35%) for 4 reactions that form gaseous acetylacetonates. In the first two groups its values mostly lie above the enthalpies. On r²SCAN+rVV10's structures the four shares were 4, 8, 50 and 52% in HSE06-D3(BJ); 11, 10, 39 and 46% in rev-vdW-DF2; 43, 42, 41 and 53% in RPBE; 4, 5, 35 and 24% in ωB97M-V.", "Energies are electronic ones, extrapolated to no smearing, with no zero-point, thermal or entropy terms and no spin–orbit coupling. They hold for this slab and coverage, and the slab's size wasn't varied for this case.", "These are differences between minima. No barrier was calculated, nor any decomposition of the ligands, and each gas is the one written molecule, though some would condense or form larger ones."], "values": [{"quantity": "energy to take up the last ligand from its acid", "definition": "[the surface with 2 HCOO on its Ga atom and 2 H on its O atoms] + HCOOH → [the surface with 3 HCOO on its Ga atom and 3 H on its O atoms]", "eV": {"r²SCAN+rVV10": -1.97, "HSE06-D3(BJ)": -1.83, "rev-vdW-DF2": -1.7, "RPBE": -1.25, "ωB97M-V": -1.85}, "agreement": "The 4 methods with dispersion agree on the sign, and span 0.27 eV, or 14% of r²SCAN+rVV10's value. RPBE, without dispersion, has the same sign as r²SCAN+rVV10."}, {"quantity": "energy for the atom to leave with its ligands", "definition": "[the surface with 3 HCOO on its Ga atom and 3 H on its O atoms] → [the surface without its Ga atom and with 3 H in its place] + Ga(HCOO)₃", "eV": {"r²SCAN+rVV10": 5.01, "HSE06-D3(BJ)": 4.9, "rev-vdW-DF2": 4.15, "RPBE": 2.22, "ωB97M-V": 5.01}, "agreement": "The 4 methods with dispersion agree on the sign, and span 0.86 eV, or 17% of r²SCAN+rVV10's value. RPBE, without dispersion, has the same sign as r²SCAN+rVV10."}, {"quantity": "energy of the whole removal from this site", "definition": "[the starting surface] + 3 HCOOH → [the surface without its Ga atom and with 3 H in its place] + Ga(HCOO)₃", "eV": {"r²SCAN+rVV10": -3.5, "HSE06-D3(BJ)": -3.23, "rev-vdW-DF2": -3.13, "RPBE": -2.97, "ωB97M-V": -3.35}, "agreement": "The 4 methods with dispersion agree on the sign, and span 0.37 eV, or 11% of r²SCAN+rVV10's value. RPBE, without dispersion, has the same sign as r²SCAN+rVV10."}, {"quantity": "energy of the whole removal from the bulk crystal", "definition": "[one Ga atom's share of the bulk crystal] + 3 HCOOH → Ga(HCOO)₃ + 1.5 H₂O", "eV": {"r²SCAN+rVV10": 0.48, "HSE06-D3(BJ)": 0.65, "rev-vdW-DF2": 0.39, "RPBE": -0.04, "ωB97M-V": 0.59}, "agreement": "The 4 methods with dispersion agree on the sign, and span 0.26 eV, or 54% of r²SCAN+rVV10's value. RPBE, without dispersion, has the opposite sign to r²SCAN+rVV10."}], "notes": ["In the search for the surface with 2 HCOO on its Ga atom and 2 H on its O atoms, the learned potential met a form 0.40 eV below the given one, in which a ligand was no longer bonded to the reacting atom, and which DFT didn't calculate. That form was passed over, so the state may be metastable.", "With 2 HCOO, 1 of the surface's own O has changed site. That state's energy includes this, on which the methods can differ much.", "In the search for the surface with 3 HCOO on its Ga atom and 3 H on its O atoms, the learned potential met a form 0.52 eV below its own lowest, in which a ligand was no longer bonded to the reacting atom, and which DFT didn't calculate. That form was passed over, so the state may be metastable.", "With 3 HCOO, 1 of the surface's own O has changed site. That state's energy includes this, on which the methods can differ much.", "With 3 HCOO, the Ga atom has moved 3.8 Å from its site, and is already partly removed.", "Around the vacancy, 1 of the surface's own O has changed site. That state's energy includes this, on which the methods can differ much."], "states": {"about": "All of these are r²SCAN+rVV10's, unless a key names another method. An atom's number is its place in the cell, and a bonded neighbour is any atom within about 1.3 times the sum of the covalent radii. A slab's gap and edges are those of the whole thin slab at its k-points, surface states and underside included, so they aren't the material's own. Where a molecule has no bound empty level, its LUMO is a state of its box. The dipole is the whole cell's, and is positive where its positive end is on top. Numbers differ from state to state. Positions are those of the reacting atom, its ligands and their bonded neighbours, or of the atoms around a vacancy, with the vacuum along +z.", "each": [{"state": "the starting surface", "formula": "Ga₄₈O₇₂", "bonded_neighbours_Å": {"Ga104": "O111 1.73, O116 1.79, O98 1.83"}, "bonds_that_tie_it_to_the_surface_Å": {"Ga104": [1.73, 1.79, 1.83]}, "bader_charges_e": {"Ga104": 1.85}, "gap_eV": {"r²SCAN+rVV10": 1.92, "HSE06-D3(BJ)": 3.11}, "band_edges_from_the_vacuum_eV": {"r²SCAN+rVV10": {"highest_filled": -6.41, "lowest_empty": -4.48}, "HSE06-D3(BJ)": {"highest_filled": -7.19, "lowest_empty": -4.08}}, "dipole_e_Å": 0.0, "positions_Å": "O98 4.44 11.78 12.22; Ga104 4.29 10.41 13.43; O111 2.68 9.92 13.80; O116 5.84 9.57 13.76"}, {"state": "the surface with 2 HCOO on its Ga atom and 2 H on its O atoms", "formula": "Ga₄₈C₂H₄O₇₆", "other_starts_relaxed_by_dft_lie_higher_by_eV": [0.13, 0.26, 0.43, 1.02, 1.08, 1.12, 1.18], "bonded_neighbours_Å": {"Ga104": "O98 1.79, O116 1.80, O129 1.88, O125 1.93", "H121": "O118 1.03", "H122": "O111 0.97"}, "bonds_that_tie_it_to_the_surface_Å": {"Ga104": [1.79, 1.8]}, "ligands'_bonds_to_metal_atoms_Å": ["HCOO: O123–Ga108 2.07, O125–Ga104 1.93", "HCOO: O127–Ga102 1.95, O129–Ga104 1.88"], "rise_from_its_starting_place_Å": 0.28, "bader_charges_e": {"Ga104": 1.97, "O123": -1.23, "O125": -1.27, "O127": -1.25, "O129": -1.24, "sum over the ligands": -1.35}, "gap_eV": {"r²SCAN+rVV10": 2.01, "HSE06-D3(BJ)": 3.2}, "dipole_e_Å": 0.64}, {"state": "the surface with 3 HCOO on its Ga atom and 3 H on its O atoms", "formula": "Ga₄₈C₃H₆O₇₈", "other_starts_relaxed_by_dft_lie_higher_by_eV": [0.01, 0.1, 0.75, 0.79, 0.88, 0.98], "bonded_neighbours_Å": {"Ga104": "O116 1.88, O112 1.91, O122 1.93, O127 1.98, O132 2.00", "H121": "O98 0.99", "H126": "O118 1.02", "H131": "O111 0.97"}, "bonds_that_tie_it_to_the_surface_Å": {"Ga104": [1.88, 1.91]}, "ligands'_bonds_to_metal_atoms_Å": ["HCOO: O122–Ga104 1.93, O124–Ga107 2.01", "HCOO: O127–Ga104 1.98, O129–Ga108 1.95", "HCOO: O132–Ga104 2.00, O134–Ga102 1.94, O134–Ga104 2.41"], "rise_from_its_starting_place_Å": 1.8, "bader_charges_e": {"Ga104": 2.02, "O122": -1.26, "O124": -1.29, "O127": -1.25, "O129": -1.25, "O132": -1.22, "O134": -1.28, "sum over the ligands": -2.07}, "gap_eV": {"r²SCAN+rVV10": 2.06, "HSE06-D3(BJ)": 3.25}, "band_edges_from_the_vacuum_eV": {"r²SCAN+rVV10": {"highest_filled": -5.69, "lowest_empty": -3.63}, "HSE06-D3(BJ)": {"highest_filled": -6.49, "lowest_empty": -3.24}}, "dipole_e_Å": 0.55, "positions_Å": "O98 4.41 11.84 12.24; Ga102 7.16 13.12 13.69; Ga104 7.53 9.71 15.23; Ga107 11.47 7.76 13.52; Ga108 5.65 7.89 13.56; O111 11.47 11.97 14.88; O112 8.75 10.19 13.84; O116 6.29 9.63 13.81; O118 5.99 6.01 13.74; H121 5.36 11.74 12.48; O122 8.19 7.98 15.77; C123 9.36 7.52 15.59; O124 10.30 8.19 15.09; H125 9.54 6.50 15.92; H126 6.99 5.91 13.94; O127 6.04 9.43 16.51; C128 5.04 8.70 16.30; O129 4.78 7.97 15.31; H130 4.30 8.67 17.11; H131 10.94 12.75 15.10; O132 8.39 10.92 16.56; C133 7.91 12.02 16.22; O134 7.02 12.06 15.31; H135 8.26 12.94 16.70"}, {"state": "HCOOH", "formula": "CH₂O₂", "bonded_neighbours_Å": {"H1": "O2 0.97"}, "bader_charges_e": {"H1": 0.59, "O4": -1.21}}, {"state": "the surface without its Ga atom and with 3 H in its place", "formula": "Ga₄₇H₃O₇₂", "other_starts_relaxed_by_dft_lie_higher_by_eV": [0.09, 0.23], "bonded_neighbours_Å": {"H120": "O98 0.98", "H121": "O110 0.97", "H122": "O115 0.97", "O98": "H120 0.98, Ga64 1.88, Ga88 1.96", "O115": "H122 0.97, Ga107 1.87, Ga86 2.17", "Ga85": "O99 1.89, O71 1.91, O93 1.95, O75 1.95, O114 1.97", "Ga88": "O109 1.82, O70 1.94, O98 1.96, O96 1.98, O113 2.21", "Ga86": "O111 1.84, O72 1.92, O94 2.00, O100 2.02, O115 2.17", "Ga101": "O109 1.77, O112 1.84, O99 1.89, O110 1.98", "O110": "H121 0.97, Ga103 1.92, Ga101 1.98", "Ga103": "O111 1.78, O97 1.87, O114 1.88, O110 1.92"}, "gap_eV": {"r²SCAN+rVV10": 1.98, "HSE06-D3(BJ)": 3.16}, "dipole_e_Å": 0.21, "positions_Å": "Ga85 4.27 -1.89 12.07; Ga86 -1.05 -1.86 12.46; Ga88 6.83 1.89 12.49; O98 7.34 0.01 12.24; Ga101 4.10 1.10 13.76; Ga103 1.73 -1.05 13.75; O110 2.80 0.09 14.86; O115 -2.55 -2.35 13.94; H120 8.28 -0.10 12.50; H121 2.26 0.84 15.15; H122 -1.97 -2.25 14.71"}, {"state": "Ga(HCOO)₃", "formula": "GaC₃H₃O₆", "bonded_neighbours_Å": {"Ga1": "O8 2.01, O6 2.01, O12 2.01, O10 2.01, O4 2.01, O2 2.01, C7 2.33, C11 2.33, C3 2.33"}, "bader_charges_e": {"Ga1": 1.97, "O2": -1.22, "O4": -1.22, "O6": -1.22, "O8": -1.22, "O10": -1.22, "O12": -1.22}, "homo_lumo_gap_eV": {"r²SCAN+rVV10": 6.27, "HSE06-D3(BJ)": 7.65}, "positions_Å": "Ga1 7.76 9.07 8.92; O2 6.65 8.70 10.56; C3 6.98 9.84 10.98; O4 7.74 10.56 10.27; H5 6.62 10.21 11.95; O6 7.95 7.19 8.23; C7 9.07 7.14 8.82; O8 9.47 8.15 9.47; H9 9.68 6.24 8.78; O10 8.43 10.08 7.32; C11 7.23 10.22 6.97; O12 6.31 9.73 7.69; H13 6.98 10.76 6.05"}, {"state": "H₂O", "formula": "H₂O", "bonded_neighbours_Å": {"H1": "O2 0.96"}, "bader_charges_e": {"H1": 0.57, "O2": -1.14}}]}, "run_times": ["r²SCAN+rVV10 relaxation in our DFT code, with the learned potential PET-MAD choosing the steps, 22 runs (120 to 135 atoms): 48 to 244 s each on 16 vCPUs (AMD EPYC, AMD EPYC 9755, Intel Xeon).", "r²SCAN+rVV10 single point in our DFT code, with a search for lower electronic states, 22 runs (120 to 135 atoms): 66 to 362 s each on 16 vCPUs (AMD EPYC, AMD EPYC 9755, Intel Xeon).", "search for low forms with the learned potential PET-MAD and D3(BJ), 9 runs (122 to 135 atoms): 1,618 to 7,576 s each on 16 vCPUs (AMD EPYC, Intel Xeon).", "search for low forms with the learned potential PET-MAD and D3(BJ) (120 atoms): 2,287 s on 32 vCPUs (AMD EPYC).", "rev-vdW-DF2 single point in our DFT code, with a search for lower electronic states, 5 runs (120 to 135 atoms): 42 to 97 s each on 16 vCPUs (AMD EPYC, Intel Xeon).", "RPBE single point in our DFT code, with a search for lower electronic states, 5 runs (120 to 135 atoms): 30 to 95 s each on 16 vCPUs (AMD EPYC, Intel Xeon).", "HSE06-D3(BJ) single point in our DFT code, with a search for lower electronic states, 2 runs (120 to 122 atoms): 12 to 14 s each on one H200.", "ωB97M-V single point in our DFT code, with a search for lower electronic states, 2 runs (120 to 122 atoms): 27 to 41 s each on one H200.", "HSE06-D3(BJ) single point in our DFT code, with a search for lower electronic states, 2 runs (122 to 130 atoms): 18 to 21 s each on one H100.", "ωB97M-V single point in our DFT code, with a search for lower electronic states, 2 runs (122 to 130 atoms): 35 to 46 s each on one H100.", "HSE06-D3(BJ) single point in our DFT code, with a search for lower electronic states (135 atoms): 347 s on 16 vCPUs (AMD EPYC).", "ωB97M-V single point in our DFT code, with a search for lower electronic states (135 atoms): 1,388 s on 16 vCPUs (AMD EPYC).", "search for a molecule's low forms with the learned potential OrbMol-v2, 3 runs (3 to 13 atoms): 8 to 34 s each on 8 vCPUs (AMD EPYC).", "r²SCAN+rVV10 relaxation of a molecule in our DFT code, with the learned potential OrbMol-v2 choosing the steps, 3 runs (3 to 13 atoms): 14 to 56 s each on 16 vCPUs (AMD EPYC).", "r²SCAN+rVV10 single point of a molecule in our DFT code, with a search for lower electronic states, 2 runs (3 to 5 atoms): 32 to 40 s each on 8 vCPUs (AMD EPYC).", "rev-vdW-DF2 single point of a molecule in our DFT code, with a search for lower electronic states, 2 runs (3 to 5 atoms): 18 to 21 s each on 8 vCPUs (AMD EPYC).", "RPBE single point of a molecule in our DFT code, with a search for lower electronic states, 2 runs (3 to 5 atoms): 11 to 13 s each on 8 vCPUs (AMD EPYC).", "HSE06-D3(BJ) single point of a molecule in our DFT code, with a search for lower electronic states, 2 runs (3 to 5 atoms): 20 to 28 s each on 8 vCPUs (AMD EPYC).", "ωB97M-V single point of a molecule in our DFT code, with a search for lower electronic states, 2 runs (3 to 5 atoms): 66 to 72 s each on 8 vCPUs (AMD EPYC).", "r²SCAN+rVV10 single point of a molecule in our DFT code, with a search for lower electronic states (13 atoms): 42 s on 16 vCPUs (AMD EPYC).", "rev-vdW-DF2 single point of a molecule in our DFT code, with a search for lower electronic states (13 atoms): 32 s on 16 vCPUs (AMD EPYC).", "RPBE single point of a molecule in our DFT code, with a search for lower electronic states (13 atoms): 22 s on 16 vCPUs (AMD EPYC).", "HSE06-D3(BJ) single point of a molecule in our DFT code, with a search for lower electronic states (13 atoms): 11 s on one H100.", "ωB97M-V single point of a molecule in our DFT code, with a search for lower electronic states (13 atoms): 21 s on one H100.", "r²SCAN+rVV10 single point of the bulk crystal in our DFT code, with a search for lower electronic states (10 atoms): 12 s on 16 vCPUs (AMD EPYC).", "rev-vdW-DF2 single point of the bulk crystal in our DFT code, with a search for lower electronic states (10 atoms): 10 s on 16 vCPUs (AMD EPYC).", "RPBE single point of the bulk crystal in our DFT code, with a search for lower electronic states (10 atoms): 10 s on 16 vCPUs (AMD EPYC).", "HSE06-D3(BJ) single point of the bulk crystal in our DFT code, with a search for lower electronic states (10 atoms): 19 s on one H100.", "ωB97M-V single point of the bulk crystal in our DFT code, with a search for lower electronic states (10 atoms): 25 s on one H100."]}